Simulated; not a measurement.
{"material": "amorphous Si₀.₆Hf₀.₄O₂ on GaN", "family": "amorphous insulators on GaN and silicon carbide", "design": {"channel": "GaN", "host": "Si", "guest": "Hf", "share": 0.4, "nitrogen": 0}, "what": "one periodic stack of amorphous Si₀.₆Hf₀.₄O₂ and GaN(0001), with two interfaces", "formula": "Ga120Hf15H18N120O85Si23", "method": "Quenched from the melt with the learned potential PET-MAD, and partly relaxed in r²SCAN with the channel's inner planes held. The barriers use this stack's line-up, HSE06 edges for the channel, and dielectric-dependent PBE0 edges for the vibrating glass. The channel is two mirrored halves, whose backs are capped with hydrogen and face each other across a gap.", "check_against_measurements": {"summary": "Barriers for holes were compared with 18 photoemission values from three groups, mostly of simple oxides on GaN. A change of insulator within one group's values was 0.63 eV off, against 1.03 eV for predicting no change, but among the metal oxides alone it was hardly better than predicting no change. Barriers for electrons failed the same check (1.6 eV off, no better than no change), and oxynitrides, the interface's own dipole and the other properties are unchecked.", "properties": {"barrier for holes": {"bar": "missed, with an error in a change of 0.63 eV, where 0.5 was allowed and predicting no change gives 1.03", "least_change_taken_as_resolved": "0.65 eV"}}, "failed": {"barrier for electrons": "an error in a change of 1.63 eV, against a bar of 0.50 and 1.60 for predicting no change"}}, "known_limit": "Against 12 measured cases on GaN and SiC, ten of this method's conduction edges were within about 0.8 eV, as often high as low. MgO's was about 3 eV too low, and that of an oxide of Al and Ti 1.5 eV too high. So a change in the barrier for electrons between insulators was no better than predicting none.", "caveats": ["By our own rule, a cell is partly crystallised if its cations' strongest Bragg peak is over half a perfect crystal's. Glassy ones have 0.15 to 0.4 of it, and some lie between.", "The hybrid's gaps of these glasses can miss those of real films by about 2 eV either way. Silica's is 9.9 eV against a measured 8.9 (Afanas'ev and Stesmans, 2000), and MgO's barriers on GaN are 2.3 eV for holes and 0.1 for electrons, against a measured 1.2 and 2.8 (Supardan and colleagues, 2019)."], "against_photoemission": "This very pair wasn't compared. In the check's SiO₂ on GaN, the barrier for holes is within 0.1 eV of the median of 2 series of measurements (whose values span 1.2 eV). This design may miss by another amount.", "quench_ps": 13.8, "partly_crystallised": false, "strongest_bragg_peak_of_the_cations": 0.187, "barriers_ev": {"electrons": 2.454, "holes": 2.372}, "r2scan_gap_at_one_k_point_ev": 2.419, "largest_force_left_ev_angstrom": 0.054, "structure_from_learned_potential": {"lattice_angstrom": [[9.567, 5.524, 0.0], [-9.567, 5.524, 0.0], [0.0, 0.0, 47.253]], "sites_fractional": [["Ga", 0.9997, 0.4993, 0.5924], ["Ga", 0.1626, 0.8341, 0.5934], ["Ga", 0.9948, 0.9995, 0.5916], ["Ga", 0.1601, 0.3317, 0.592], ["Ga", 0.3272, 0.6665, 0.5945], ["Ga", 0.3245, 0.1667, 0.5963], ["Ga", 0.4939, 0.4956, 0.5946], ["Ga", 0.6568, 0.8285, 0.5918], ["Ga", 0.4975, 0.9984, 0.5941], ["Ga", 0.6615, 0.3318, 0.5952], ["Ga", 0.83, 0.6682, 0.5931], ["Ga", 0.8264, 0.1676, 0.593], ["N", 0.1637, 0.6685, 0.5798], ["N", 0.3304, 0.0025, 0.5818], ["N", 0.1613, 0.1665, 0.5795], ["N", 0.3267, 0.4975, 0.5805], ["N", 0.4933, 0.8316, 0.5794], ["N", 0.4934, 0.3293, 0.5813], ["N", 0.6616, 0.6623, 0.5798], ["N", 0.8258, 0.999, 0.5805], ["N", 0.6622, 0.167, 0.5796], ["N", 0.8305, 0.5001, 0.5814], ["N", 0.9958, 0.8341, 0.5792], ["N", 0.9948, 0.3295, 0.5788], ["Ga", 0.167, 0.6672, 0.5388], ["Ga", 0.3334, 0.001, 0.5398], ["Ga", 0.167, 0.167, 0.5385], ["Ga", 0.3329, 0.5001, 0.5391], ["Ga", 0.4987, 0.8333, 0.5386], ["Ga", 0.499, 0.3324, 0.5397], ["Ga", 0.666, 0.6655, 0.5387], ["Ga", 0.8323, 0.0003, 0.5387], ["Ga", 0.666, 0.1669, 0.5389], ["Ga", 0.8325, 0.4996, 0.5393], ["Ga", 0.9997, 0.8331, 0.5384], ["Ga", 0.9994, 0.3325, 0.5381], ["N", 0.0, 0.5, 0.5253], ["N", 0.1667, 0.8333, 0.5253], ["N", 0.0, 0.0, 0.5253], ["N", 0.1667, 0.3333, 0.5253], ["N", 0.3333, 0.6667, 0.5253], ["N", 0.3333, 0.1667, 0.5253], ["N", 0.5, 0.5, 0.5253], ["N", 0.6667, 0.8333, 0.5253], ["N", 0.5, 0.0, 0.5253], ["N", 0.6667, 0.3333, 0.5253], ["N", 0.8333, 0.6667, 0.5253], ["N", 0.8333, 0.1667, 0.5253], ["Ga", 0.0, 0.5, 0.4838], ["Ga", 0.1667, 0.8333, 0.4838], ["Ga", 0.0, 0.0, 0.4838], ["Ga", 0.1667, 0.3333, 0.4838], ["Ga", 0.3333, 0.6667, 0.4838], ["Ga", 0.3333, 0.1667, 0.4838], ["Ga", 0.5, 0.5, 0.4838], ["Ga", 0.6667, 0.8333, 0.4838], ["Ga", 0.5, 0.0, 0.4838], ["Ga", 0.6667, 0.3333, 0.4838], ["Ga", 0.8333, 0.6667, 0.4838], ["Ga", 0.8333, 0.1667, 0.4838], ["N", 0.1667, 0.6667, 0.4703], ["N", 0.3333, 1.0, 0.4703], ["N", 0.1667, 0.1667, 0.4703], ["N", 0.3333, 0.5, 0.4703], ["N", 0.5, 0.8333, 0.4703], ["N", 0.5, 0.3333, 0.4703], ["N", 0.6667, 0.6667, 0.4703], ["N", 0.8333, 1.0, 0.4703], ["N", 0.6667, 0.1667, 0.4703], ["N", 0.8333, 0.5, 0.4703], ["N", 0.0, 0.8333, 0.4703], ["N", 1.0, 0.3333, 0.4703], ["Ga", 0.1667, 0.6667, 0.4289], ["Ga", 0.3333, 1.0, 0.4289], ["Ga", 0.1667, 0.1667, 0.4289], ["Ga", 0.3333, 0.5, 0.4289], ["Ga", 0.5, 0.8333, 0.4289], ["Ga", 0.5, 0.3333, 0.4289], ["Ga", 0.6667, 0.6667, 0.4289], ["Ga", 0.8333, 1.0, 0.4289], ["Ga", 0.6667, 0.1667, 0.4289], ["Ga", 0.8333, 0.5, 0.4289], ["Ga", 0.0, 0.8333, 0.4289], ["Ga", 1.0, 0.3333, 0.4289], ["N", 0.0, 0.5, 0.4153], ["N", 0.1667, 0.8333, 0.4153], ["N", 0.0, 0.0, 0.4153], ["N", 0.1667, 0.3333, 0.4153], ["N", 0.3333, 0.6667, 0.4153], ["N", 0.3333, 0.1667, 0.4153], ["N", 0.5, 0.5, 0.4153], ["N", 0.6667, 0.8333, 0.4153], ["N", 0.5, 0.0, 0.4153], ["N", 0.6667, 0.3333, 0.4153], ["N", 0.8333, 0.6667, 0.4153], ["N", 0.8333, 0.1667, 0.4153], ["Ga", 0.0, 0.5, 0.3739], ["Ga", 0.1667, 0.8333, 0.3739], ["Ga", 0.0, 0.0, 0.3739], ["Ga", 0.1667, 0.3333, 0.3739], ["Ga", 0.3333, 0.6667, 0.3739], ["Ga", 0.3333, 0.1667, 0.3739], ["Ga", 0.5, 0.5, 0.3739], ["Ga", 0.6667, 0.8333, 0.3739], ["Ga", 0.5, 0.0, 0.3739], ["Ga", 0.6667, 0.3333, 0.3739], ["Ga", 0.8333, 0.6667, 0.3739], ["Ga", 0.8333, 0.1667, 0.3739], ["N", 0.1667, 0.6667, 0.3604], ["N", 0.3333, 1.0, 0.3604], ["N", 0.1667, 0.1667, 0.3604], ["N", 0.3333, 0.5, 0.3604], ["N", 0.5, 0.8333, 0.3604], ["N", 0.5, 0.3333, 0.3604], ["N", 0.6667, 0.6667, 0.3604], ["N", 0.8333, 1.0, 0.3604], ["N", 0.6667, 0.1667, 0.3604], ["N", 0.8333, 0.5, 0.3604], ["N", 0.0, 0.8333, 0.3604], ["N", 1.0, 0.3333, 0.3604], ["H", 0.3333, 1.0, 0.3388], ["H", 0.1667, 0.1667, 0.3388], ["H", 0.3333, 0.5, 0.3388], ["H", 0.5, 0.8333, 0.3388], ["H", 0.6667, 0.6667, 0.3388], ["H", 0.6667, 0.1667, 0.3388], ["H", 0.8333, 0.5, 0.3388], ["H", 0.0, 0.8333, 0.3388], ["H", 1.0, 0.3333, 0.3388], ["Ga", 0.9996, 0.5009, 0.9993], ["Ga", 0.1676, 0.8365, 0.9994], ["Ga", 0.0046, 0.0039, 0.0039], ["Ga", 0.1625, 0.3305, 1.0], ["Ga", 0.3334, 0.6666, 0.0057], ["Ga", 0.3332, 0.1624, 0.9987], ["Ga", 0.4964, 0.4966, 0.9979], ["Ga", 0.6699, 0.8326, 0.999], ["Ga", 0.4975, 0.0004, 0.9994], ["Ga", 0.6659, 0.3314, 0.9999], ["Ga", 0.8348, 0.6706, 0.9982], ["Ga", 0.8335, 0.1648, 0.0004], ["N", 0.1652, 0.6659, 0.0128], ["N", 0.3327, 0.9984, 0.015], ["N", 0.172, 0.1706, 0.0143], ["N", 0.3299, 0.4981, 0.0137], ["N", 0.5026, 0.833, 0.0126], ["N", 0.4996, 0.3318, 0.0124], ["N", 0.6637, 0.6627, 0.0126], ["N", 0.8326, 0.0007, 0.0146], ["N", 0.6664, 0.1639, 0.0136], ["N", 0.8339, 0.5036, 0.0126], ["N", 0.0011, 0.833, 0.0142], ["N", 0.998, 0.3345, 0.0138], ["Ga", 0.165, 0.6667, 0.0552], ["Ga", 0.3332, 0.0002, 0.0551], ["Ga", 0.1686, 0.1676, 0.0552], ["Ga", 0.3332, 0.4983, 0.0553], ["Ga", 0.5022, 0.8352, 0.055], ["Ga", 0.4997, 0.3327, 0.054], ["Ga", 0.6664, 0.6657, 0.054], ["Ga", 0.8328, 0.0004, 0.0554], ["Ga", 0.6666, 0.1663, 0.0547], ["Ga", 0.8332, 0.5009, 0.0542], ["Ga", 0.0, 0.8323, 0.055], ["Ga", 0.9997, 0.3335, 0.0548], ["N", 0.0, 0.5, 0.0685], ["N", 0.1667, 0.8333, 0.0685], ["N", 0.0, 0.0, 0.0685], ["N", 0.1667, 0.3333, 0.0685], ["N", 0.3333, 0.6667, 0.0685], ["N", 0.3333, 0.1667, 0.0685], ["N", 0.5, 0.5, 0.0685], ["N", 0.6667, 0.8333, 0.0685], ["N", 0.5, 0.0, 0.0685], ["N", 0.6667, 0.3333, 0.0685], ["N", 0.8333, 0.6667, 0.0685], ["N", 0.8333, 0.1667, 0.0685], ["Ga", 0.0, 0.5, 0.1099], ["Ga", 0.1667, 0.8333, 0.1099], ["Ga", 0.0, 0.0, 0.1099], ["Ga", 0.1667, 0.3333, 0.1099], ["Ga", 0.3333, 0.6667, 0.1099], ["Ga", 0.3333, 0.1667, 0.1099], ["Ga", 0.5, 0.5, 0.1099], ["Ga", 0.6667, 0.8333, 0.1099], ["Ga", 0.5, 0.0, 0.1099], ["Ga", 0.6667, 0.3333, 0.1099], ["Ga", 0.8333, 0.6667, 0.1099], ["Ga", 0.8333, 0.1667, 0.1099], ["N", 0.1667, 0.6667, 0.1235], ["N", 0.3333, 1.0, 0.1235], ["N", 0.1667, 0.1667, 0.1235], ["N", 0.3333, 0.5, 0.1235], ["N", 0.5, 0.8333, 0.1235], ["N", 0.5, 0.3333, 0.1235], ["N", 0.6667, 0.6667, 0.1235], ["N", 0.8333, 1.0, 0.1235], ["N", 0.6667, 0.1667, 0.1235], ["N", 0.8333, 0.5, 0.1235], ["N", 0.0, 0.8333, 0.1235], ["N", 1.0, 0.3333, 0.1235], ["Ga", 0.1667, 0.6667, 0.1649], ["Ga", 0.3333, 1.0, 0.1649], ["Ga", 0.1667, 0.1667, 0.1649], ["Ga", 0.3333, 0.5, 0.1649], ["Ga", 0.5, 0.8333, 0.1649], ["Ga", 0.5, 0.3333, 0.1649], ["Ga", 0.6667, 0.6667, 0.1649], ["Ga", 0.8333, 1.0, 0.1649], ["Ga", 0.6667, 0.1667, 0.1649], ["Ga", 0.8333, 0.5, 0.1649], ["Ga", 0.0, 0.8333, 0.1649], ["Ga", 1.0, 0.3333, 0.1649], ["N", 0.0, 0.5, 0.1784], ["N", 0.1667, 0.8333, 0.1784], ["N", 0.0, 0.0, 0.1784], ["N", 0.1667, 0.3333, 0.1784], ["N", 0.3333, 0.6667, 0.1784], ["N", 0.3333, 0.1667, 0.1784], ["N", 0.5, 0.5, 0.1784], ["N", 0.6667, 0.8333, 0.1784], ["N", 0.5, 0.0, 0.1784], ["N", 0.6667, 0.3333, 0.1784], ["N", 0.8333, 0.6667, 0.1784], ["N", 0.8333, 0.1667, 0.1784], ["Ga", 0.0, 0.5, 0.2199], ["Ga", 0.1667, 0.8333, 0.2199], ["Ga", 0.0, 0.0, 0.2199], ["Ga", 0.1667, 0.3333, 0.2199], ["Ga", 0.3333, 0.6667, 0.2199], ["Ga", 0.3333, 0.1667, 0.2199], ["Ga", 0.5, 0.5, 0.2199], ["Ga", 0.6667, 0.8333, 0.2199], ["Ga", 0.5, 0.0, 0.2199], ["Ga", 0.6667, 0.3333, 0.2199], ["Ga", 0.8333, 0.6667, 0.2199], ["Ga", 0.8333, 0.1667, 0.2199], ["N", 0.1667, 0.6667, 0.2334], ["N", 0.3333, 1.0, 0.2334], ["N", 0.1667, 0.1667, 0.2334], ["N", 0.3333, 0.5, 0.2334], ["N", 0.5, 0.8333, 0.2334], ["N", 0.5, 0.3333, 0.2334], ["N", 0.6667, 0.6667, 0.2334], ["N", 0.8333, 1.0, 0.2334], ["N", 0.6667, 0.1667, 0.2334], ["N", 0.8333, 0.5, 0.2334], ["N", 0.0, 0.8333, 0.2334], ["N", 1.0, 0.3333, 0.2334], ["H", 0.3333, 1.0, 0.255], ["H", 0.1667, 0.1667, 0.255], ["H", 0.3333, 0.5, 0.255], ["H", 0.5, 0.8333, 0.255], ["H", 0.6667, 0.6667, 0.255], ["H", 0.6667, 0.1667, 0.255], ["H", 0.8333, 0.5, 0.255], ["H", 0.0, 0.8333, 0.255], ["H", 1.0, 0.3333, 0.255], ["O", 0.8386, 0.2106, 0.6327], ["O", 0.6505, 0.8037, 0.6307], ["O", 0.6543, 0.8034, 0.8913], ["O", 0.095, 0.5125, 0.729], ["O", 0.2325, 0.563, 0.9343], ["O", 0.1539, 0.8367, 0.8386], ["Hf", 0.4748, 0.6402, 0.6537], ["O", 0.3313, 0.9789, 0.9155], ["O", 0.8625, 0.348, 0.9166], ["O", 0.8543, 0.1968, 0.9598], ["Hf", 0.266, 0.7435, 0.8471], ["O", 0.8842, 0.1338, 0.8946], ["Si", 0.8418, 0.4671, 0.7809], ["O", 0.0313, 0.7413, 0.7222], ["O", 0.5081, 0.0705, 0.7352], ["Hf", 0.9679, 0.5446, 0.7047], ["Hf", 0.8086, 0.86, 0.6571], ["O", 0.8557, 0.7071, 0.6326], ["Hf", 0.0823, 0.546, 0.9119], ["Si", 0.5172, 0.5452, 0.8263], ["Si", 0.4972, 0.6967, 0.8812], ["O", 0.9824, 0.8452, 0.6743], ["O", 0.5059, 0.4028, 0.8379], ["O", 0.3874, 0.5729, 0.6925], ["O", 0.9776, 0.3203, 0.831], ["O", 0.1072, 0.1345, 0.6812], ["O", 0.9746, 0.3445, 0.6794], ["O", 0.7187, 0.1422, 0.8219], ["O", 0.032, 0.9125, 0.7561], ["Si", 0.6452, 0.441, 0.7354], ["O", 0.4338, 0.1653, 0.8655], ["O", 0.0796, 0.4089, 0.8844], ["O", 0.2704, 0.1697, 0.6336], ["O", 0.451, 0.9552, 0.8398], ["O", 0.6565, 0.3177, 0.6335], ["O", 0.7677, 0.8946, 0.8375], ["Si", 0.8533, 0.8579, 0.9508], ["O", 0.2858, 0.1699, 0.8194], ["Hf", 0.841, 0.9214, 0.8773], ["Hf", 0.3119, 0.4351, 0.9316], ["O", 0.1828, 0.2452, 0.9135], ["O", 0.5391, 0.8698, 0.7269], ["O", 0.14, 0.3073, 0.9618], ["Hf", 0.9128, 0.1588, 0.7032], ["O", 0.6174, 0.5702, 0.7345], ["Si", 0.1287, 0.1494, 0.647], ["O", 0.9338, 0.8159, 0.8135], ["O", 0.8586, 0.721, 0.9601], ["O", 0.0354, 0.2539, 0.7419], ["Si", 0.1131, 0.3943, 0.8516], ["Si", 0.0221, 0.858, 0.8431], ["O", 0.2101, 0.5482, 0.8394], ["Hf", 0.396, 0.8395, 0.7629], ["O", 0.6951, 0.3214, 0.9619], ["Si", 0.0536, 0.3995, 0.7542], ["O", 0.7939, 0.3071, 0.8652], ["O", 0.9042, 0.9325, 0.9196], ["Hf", 0.455, 0.0158, 0.884], ["O", 0.2754, 0.0574, 0.7181], ["Hf", 0.6333, 0.1628, 0.6559], ["O", 0.7786, 0.0827, 0.743], ["O", 0.7714, 0.4603, 0.7142], ["Si", 0.8247, 0.3006, 0.8319], ["Si", 0.9894, 0.3359, 0.6448], ["O", 0.496, 0.6402, 0.8492], ["Hf", 0.9318, 0.0375, 0.7646], ["Si", 0.4356, 0.2345, 0.8352], ["Si", 0.1385, 0.1582, 0.827], ["O", 0.8299, 0.0305, 0.6717], ["Si", 0.0013, 0.7467, 0.6498], ["O", 0.5225, 0.1939, 0.813], ["O", 0.4829, 0.4972, 0.6328], ["O", 0.7734, 0.8763, 0.7816], ["O", 0.139, 0.829, 0.6316], ["O", 0.932, 0.9995, 0.7215], ["O", 0.4251, 0.5592, 0.9003], ["O", 0.3455, 0.6711, 0.6325], ["O", 0.1645, 0.4569, 0.7797], ["O", 0.6537, 0.7431, 0.6845], ["O", 0.9925, 0.014, 0.6314], ["Hf", 0.0778, 0.9579, 0.7094], ["O", 0.6395, 0.1089, 0.9001], ["O", 0.7101, 0.1365, 0.698], ["O", 0.1896, 0.8415, 0.9612], ["O", 0.7104, 0.8504, 0.9613], ["O", 0.3316, 0.7198, 0.8002], ["O", 0.6672, 0.6425, 0.8116], ["O", 0.0591, 0.0244, 0.8488], ["O", 0.9968, 0.6216, 0.6675], ["O", 0.0376, 0.4791, 0.6291], ["O", 0.5014, 0.3024, 0.7268], ["O", 0.4684, 0.9882, 0.9618], ["Si", 0.053, 0.7759, 0.7571], ["O", 0.1101, 0.2881, 0.6358], ["Si", 0.8356, 0.3319, 0.9511], ["O", 0.9175, 0.7924, 0.8698], ["Si", 0.3206, 0.5768, 0.7872], ["O", 0.9873, 0.0058, 0.9652], ["O", 0.3993, 0.6514, 0.7566], ["O", 0.3993, 0.5058, 0.8019], ["O", 0.9745, 0.4813, 0.9596], ["O", 0.6923, 0.4234, 0.767], ["Si", 0.7814, 0.8078, 0.8116], ["Hf", 0.0124, 0.1528, 0.9338], ["Hf", 0.5278, 0.6725, 0.72], ["O", 0.3206, 0.1214, 0.9612], ["O", 0.9043, 0.3759, 0.7663], ["O", 0.2146, 0.8265, 0.763], ["O", 0.1475, 0.6842, 0.8827], ["O", 0.4185, 0.7922, 0.8788], ["O", 0.449, 0.4768, 0.9612], ["Si", 0.4417, 0.147, 0.7143], ["O", 0.0472, 0.1316, 0.7984], ["O", 0.5323, 0.9841, 0.7863], ["Si", 0.6357, 0.0419, 0.7262], ["O", 0.8215, 0.4253, 0.8141], ["Si", 0.7985, 0.2198, 0.8924], ["Si", 0.3275, 0.9847, 0.9499], ["Si", 0.5521, 0.0649, 0.8155], ["O", 0.9484, 0.6328, 0.7737], ["O", 0.485, 0.1449, 0.6824], ["O", 0.53, 0.0072, 0.6319], ["O", 0.1784, 0.2944, 0.8463]]}, "structure_after_r2scan": {"lattice_angstrom": [[9.567, 5.524, 0.0], [-9.567, 5.524, 0.0], [0.0, 0.0, 47.253]], "sites_fractional": [["Ga", 0.0031, 0.4981, 0.5931], ["Ga", 0.1646, 0.8328, 0.5935], ["Ga", 0.9988, 0.9995, 0.5913], ["Ga", 0.1624, 0.3306, 0.5922], ["Ga", 0.3308, 0.6666, 0.5952], ["Ga", 0.3292, 0.1673, 0.5945], ["Ga", 0.4974, 0.4967, 0.5948], ["Ga", 0.661, 0.8297, 0.5924], ["Ga", 0.4991, 0.9991, 0.5942], ["Ga", 0.6656, 0.3337, 0.595], ["Ga", 0.8329, 0.6684, 0.5934], ["Ga", 0.8287, 0.1675, 0.5933], ["N", 0.1668, 0.6672, 0.5802], ["N", 0.3318, 0.001, 0.5813], ["N", 0.1638, 0.1669, 0.579], ["N", 0.3294, 0.4974, 0.581], ["N", 0.4969, 0.8324, 0.5799], ["N", 0.498, 0.3316, 0.5809], ["N", 0.665, 0.6637, 0.58], ["N", 0.8295, 0.9997, 0.5807], ["N", 0.6649, 0.1673, 0.5798], ["N", 0.8353, 0.5014, 0.5814], ["N", 0.9986, 0.8336, 0.5792], ["N", 0.997, 0.3285, 0.579], ["Ga", 0.1673, 0.6669, 0.5391], ["Ga", 0.3334, 0.0004, 0.5395], ["Ga", 0.1669, 0.1672, 0.5382], ["Ga", 0.3331, 0.5001, 0.5393], ["Ga", 0.4991, 0.8333, 0.5389], ["Ga", 0.4999, 0.3332, 0.5395], ["Ga", 0.6664, 0.6658, 0.5389], ["Ga", 0.8326, 0.0004, 0.5389], ["Ga", 0.6663, 0.1669, 0.539], ["Ga", 0.8334, 0.5, 0.5394], ["Ga", 1.0, 0.8329, 0.5384], ["Ga", 0.9996, 0.3324, 0.5382], ["N", 0.0, 0.5, 0.5253], ["N", 0.1667, 0.8333, 0.5253], ["N", 0.0, 0.0, 0.5253], ["N", 0.1667, 0.3333, 0.5253], ["N", 0.3333, 0.6667, 0.5253], ["N", 0.3333, 0.1667, 0.5253], ["N", 0.5, 0.5, 0.5253], ["N", 0.6667, 0.8333, 0.5253], ["N", 0.5, 0.0, 0.5253], ["N", 0.6667, 0.3333, 0.5253], ["N", 0.8333, 0.6667, 0.5253], ["N", 0.8333, 0.1667, 0.5253], ["Ga", 0.0, 0.5, 0.4838], ["Ga", 0.1667, 0.8333, 0.4838], ["Ga", 0.0, 0.0, 0.4838], ["Ga", 0.1667, 0.3333, 0.4838], ["Ga", 0.3333, 0.6667, 0.4838], ["Ga", 0.3333, 0.1667, 0.4838], ["Ga", 0.5, 0.5, 0.4838], ["Ga", 0.6667, 0.8333, 0.4838], ["Ga", 0.5, 0.0, 0.4838], ["Ga", 0.6667, 0.3333, 0.4838], ["Ga", 0.8333, 0.6667, 0.4838], ["Ga", 0.8333, 0.1667, 0.4838], ["N", 0.1667, 0.6667, 0.4703], ["N", 0.3333, 1.0, 0.4703], ["N", 0.1667, 0.1667, 0.4703], ["N", 0.3333, 0.5, 0.4703], ["N", 0.5, 0.8333, 0.4703], ["N", 0.5, 0.3333, 0.4703], ["N", 0.6667, 0.6667, 0.4703], ["N", 0.8333, 1.0, 0.4703], ["N", 0.6667, 0.1667, 0.4703], ["N", 0.8333, 0.5, 0.4703], ["N", 0.0, 0.8333, 0.4703], ["N", 1.0, 0.3333, 0.4703], ["Ga", 0.1667, 0.6667, 0.4289], ["Ga", 0.3333, 1.0, 0.4289], ["Ga", 0.1667, 0.1667, 0.4289], ["Ga", 0.3333, 0.5, 0.4289], ["Ga", 0.5, 0.8333, 0.4289], ["Ga", 0.5, 0.3333, 0.4289], ["Ga", 0.6667, 0.6667, 0.4289], ["Ga", 0.8333, 1.0, 0.4289], ["Ga", 0.6667, 0.1667, 0.4289], ["Ga", 0.8333, 0.5, 0.4289], ["Ga", 0.0, 0.8333, 0.4289], ["Ga", 1.0, 0.3333, 0.4289], ["N", 0.0, 0.5, 0.4153], ["N", 0.1667, 0.8333, 0.4153], ["N", 0.0, 0.0, 0.4153], ["N", 0.1667, 0.3333, 0.4153], ["N", 0.3333, 0.6667, 0.4153], ["N", 0.3333, 0.1667, 0.4153], ["N", 0.5, 0.5, 0.4153], ["N", 0.6667, 0.8333, 0.4153], ["N", 0.5, 0.0, 0.4153], ["N", 0.6667, 0.3333, 0.4153], ["N", 0.8333, 0.6667, 0.4153], ["N", 0.8333, 0.1667, 0.4153], ["Ga", 0.0, 0.5, 0.3739], ["Ga", 0.1667, 0.8333, 0.3739], ["Ga", 0.0, 0.0, 0.3739], ["Ga", 0.1667, 0.3333, 0.3739], ["Ga", 0.3333, 0.6667, 0.3739], ["Ga", 0.3333, 0.1667, 0.3739], ["Ga", 0.5, 0.5, 0.3739], ["Ga", 0.6667, 0.8333, 0.3739], ["Ga", 0.5, 0.0, 0.3739], ["Ga", 0.6667, 0.3333, 0.3739], ["Ga", 0.8333, 0.6667, 0.3739], ["Ga", 0.8333, 0.1667, 0.3739], ["N", 0.1667, 0.6667, 0.3604], ["N", 0.3333, 1.0, 0.3604], ["N", 0.1667, 0.1667, 0.3604], ["N", 0.3333, 0.5, 0.3604], ["N", 0.5, 0.8333, 0.3604], ["N", 0.5, 0.3333, 0.3604], ["N", 0.6667, 0.6667, 0.3604], ["N", 0.8333, 1.0, 0.3604], ["N", 0.6667, 0.1667, 0.3604], ["N", 0.8333, 0.5, 0.3604], ["N", 0.0, 0.8333, 0.3604], ["N", 1.0, 0.3333, 0.3604], ["H", 0.3333, 1.0, 0.3388], ["H", 0.1667, 0.1667, 0.3388], ["H", 0.3333, 0.5, 0.3388], ["H", 0.5, 0.8333, 0.3388], ["H", 0.6667, 0.6667, 0.3388], ["H", 0.6667, 0.1667, 0.3388], ["H", 0.8333, 0.5, 0.3388], ["H", 0.0, 0.8333, 0.3388], ["H", 1.0, 0.3333, 0.3388], ["Ga", 0.002, 0.5026, 0.9998], ["Ga", 0.1699, 0.8379, 0.9993], ["Ga", 0.0068, 0.0051, 0.0045], ["Ga", 0.1649, 0.3324, 1.0], ["Ga", 0.3351, 0.6675, 0.0046], ["Ga", 0.3353, 0.1638, 0.9989], ["Ga", 0.4996, 0.4978, 0.9983], ["Ga", 0.6729, 0.8344, 0.9987], ["Ga", 0.4997, 0.0016, 0.9995], ["Ga", 0.6687, 0.3328, 0.9996], ["Ga", 0.8372, 0.6722, 0.9985], ["Ga", 0.8357, 0.1661, 0.0005], ["N", 0.1678, 0.6678, 0.0129], ["N", 0.3348, 0.9996, 0.0151], ["N", 0.1743, 0.1725, 0.0144], ["N", 0.3326, 0.4998, 0.0134], ["N", 0.5047, 0.8339, 0.0123], ["N", 0.5024, 0.3326, 0.0125], ["N", 0.6663, 0.6647, 0.0126], ["N", 0.8348, 0.0022, 0.0147], ["N", 0.6686, 0.1653, 0.0135], ["N", 0.8358, 0.5049, 0.0127], ["N", 0.0037, 0.8345, 0.0144], ["N", 0.0005, 0.3358, 0.0139], ["Ga", 0.1656, 0.667, 0.0551], ["Ga", 0.3333, 0.0003, 0.0551], ["Ga", 0.169, 0.1681, 0.0553], ["Ga", 0.3334, 0.4987, 0.0551], ["Ga", 0.5022, 0.8351, 0.0548], ["Ga", 0.5002, 0.3328, 0.0541], ["Ga", 0.6667, 0.6661, 0.054], ["Ga", 0.8328, 0.0005, 0.0554], ["Ga", 0.6668, 0.1665, 0.0546], ["Ga", 0.8332, 0.501, 0.0543], ["Ga", 0.0004, 0.8325, 0.0552], ["Ga", 1.0, 0.3335, 0.0549], ["N", 0.0, 0.5, 0.0685], ["N", 0.1667, 0.8333, 0.0685], ["N", 0.0, 0.0, 0.0685], ["N", 0.1667, 0.3333, 0.0685], ["N", 0.3333, 0.6667, 0.0685], ["N", 0.3333, 0.1667, 0.0685], ["N", 0.5, 0.5, 0.0685], ["N", 0.6667, 0.8333, 0.0685], ["N", 0.5, 0.0, 0.0685], ["N", 0.6667, 0.3333, 0.0685], ["N", 0.8333, 0.6667, 0.0685], ["N", 0.8333, 0.1667, 0.0685], ["Ga", 0.0, 0.5, 0.1099], ["Ga", 0.1667, 0.8333, 0.1099], ["Ga", 0.0, 0.0, 0.1099], ["Ga", 0.1667, 0.3333, 0.1099], ["Ga", 0.3333, 0.6667, 0.1099], ["Ga", 0.3333, 0.1667, 0.1099], ["Ga", 0.5, 0.5, 0.1099], ["Ga", 0.6667, 0.8333, 0.1099], ["Ga", 0.5, 0.0, 0.1099], ["Ga", 0.6667, 0.3333, 0.1099], ["Ga", 0.8333, 0.6667, 0.1099], ["Ga", 0.8333, 0.1667, 0.1099], ["N", 0.1667, 0.6667, 0.1235], ["N", 0.3333, 1.0, 0.1235], ["N", 0.1667, 0.1667, 0.1235], ["N", 0.3333, 0.5, 0.1235], ["N", 0.5, 0.8333, 0.1235], ["N", 0.5, 0.3333, 0.1235], ["N", 0.6667, 0.6667, 0.1235], ["N", 0.8333, 1.0, 0.1235], ["N", 0.6667, 0.1667, 0.1235], ["N", 0.8333, 0.5, 0.1235], ["N", 0.0, 0.8333, 0.1235], ["N", 1.0, 0.3333, 0.1235], ["Ga", 0.1667, 0.6667, 0.1649], ["Ga", 0.3333, 1.0, 0.1649], ["Ga", 0.1667, 0.1667, 0.1649], ["Ga", 0.3333, 0.5, 0.1649], ["Ga", 0.5, 0.8333, 0.1649], ["Ga", 0.5, 0.3333, 0.1649], ["Ga", 0.6667, 0.6667, 0.1649], ["Ga", 0.8333, 1.0, 0.1649], ["Ga", 0.6667, 0.1667, 0.1649], ["Ga", 0.8333, 0.5, 0.1649], ["Ga", 0.0, 0.8333, 0.1649], ["Ga", 1.0, 0.3333, 0.1649], ["N", 0.0, 0.5, 0.1784], ["N", 0.1667, 0.8333, 0.1784], ["N", 0.0, 0.0, 0.1784], ["N", 0.1667, 0.3333, 0.1784], ["N", 0.3333, 0.6667, 0.1784], ["N", 0.3333, 0.1667, 0.1784], ["N", 0.5, 0.5, 0.1784], ["N", 0.6667, 0.8333, 0.1784], ["N", 0.5, 0.0, 0.1784], ["N", 0.6667, 0.3333, 0.1784], ["N", 0.8333, 0.6667, 0.1784], ["N", 0.8333, 0.1667, 0.1784], ["Ga", 0.0, 0.5, 0.2199], ["Ga", 0.1667, 0.8333, 0.2199], ["Ga", 0.0, 0.0, 0.2199], ["Ga", 0.1667, 0.3333, 0.2199], ["Ga", 0.3333, 0.6667, 0.2199], ["Ga", 0.3333, 0.1667, 0.2199], ["Ga", 0.5, 0.5, 0.2199], ["Ga", 0.6667, 0.8333, 0.2199], ["Ga", 0.5, 0.0, 0.2199], ["Ga", 0.6667, 0.3333, 0.2199], ["Ga", 0.8333, 0.6667, 0.2199], ["Ga", 0.8333, 0.1667, 0.2199], ["N", 0.1667, 0.6667, 0.2334], ["N", 0.3333, 1.0, 0.2334], ["N", 0.1667, 0.1667, 0.2334], ["N", 0.3333, 0.5, 0.2334], ["N", 0.5, 0.8333, 0.2334], ["N", 0.5, 0.3333, 0.2334], ["N", 0.6667, 0.6667, 0.2334], ["N", 0.8333, 1.0, 0.2334], ["N", 0.6667, 0.1667, 0.2334], ["N", 0.8333, 0.5, 0.2334], ["N", 0.0, 0.8333, 0.2334], ["N", 1.0, 0.3333, 0.2334], ["H", 0.3333, 1.0, 0.255], ["H", 0.1667, 0.1667, 0.255], ["H", 0.3333, 0.5, 0.255], ["H", 0.5, 0.8333, 0.255], ["H", 0.6667, 0.6667, 0.255], ["H", 0.6667, 0.1667, 0.255], ["H", 0.8333, 0.5, 0.255], ["H", 0.0, 0.8333, 0.255], ["H", 1.0, 0.3333, 0.255], ["O", 0.8398, 0.2043, 0.6335], ["O", 0.6626, 0.8145, 0.6315], ["O", 0.6705, 0.8079, 0.8926], ["O", 0.1065, 0.5091, 0.7293], ["O", 0.249, 0.5698, 0.937], ["O", 0.1657, 0.8356, 0.8395], ["Hf", 0.4873, 0.6475, 0.6543], ["O", 0.3371, 0.9842, 0.9155], ["O", 0.8762, 0.3511, 0.9172], ["O", 0.8604, 0.1994, 0.9603], ["Hf", 0.2809, 0.7471, 0.8492], ["O", 0.8989, 0.1381, 0.895], ["Si", 0.8638, 0.4763, 0.7831], ["O", 0.0447, 0.7411, 0.7227], ["O", 0.5221, 0.0725, 0.7347], ["Hf", 0.9797, 0.5452, 0.7057], ["Hf", 0.8217, 0.8638, 0.6577], ["O", 0.8591, 0.7061, 0.6329], ["Hf", 0.0983, 0.551, 0.9145], ["Si", 0.5363, 0.5575, 0.8277], ["Si", 0.5125, 0.7047, 0.8826], ["O", 0.9899, 0.8409, 0.6749], ["O", 0.5353, 0.4219, 0.8405], ["O", 0.4028, 0.5745, 0.6933], ["O", 0.9951, 0.3188, 0.8345], ["O", 0.1433, 0.1279, 0.68], ["O", 0.9793, 0.3417, 0.6802], ["O", 0.7391, 0.1471, 0.8223], ["O", 0.0555, 0.9172, 0.7574], ["Si", 0.663, 0.4453, 0.7381], ["O", 0.4672, 0.1861, 0.8689], ["O", 0.1028, 0.4138, 0.8877], ["O", 0.2853, 0.1757, 0.6315], ["O", 0.4679, 0.9679, 0.8417], ["O", 0.6694, 0.3271, 0.6332], ["O", 0.7851, 0.9069, 0.8385], ["Si", 0.8609, 0.8614, 0.951], ["O", 0.316, 0.1821, 0.8234], ["Hf", 0.8558, 0.9253, 0.878], ["Hf", 0.3236, 0.4375, 0.9319], ["O", 0.198, 0.2433, 0.9145], ["O", 0.5484, 0.867, 0.7277], ["O", 0.1469, 0.3129, 0.9616], ["Hf", 0.9194, 0.1624, 0.7058], ["O", 0.6398, 0.5769, 0.7345], ["Si", 0.1433, 0.1462, 0.6463], ["O", 0.9497, 0.8263, 0.8142], ["O", 0.8636, 0.7234, 0.9607], ["O", 0.0477, 0.255, 0.7446], ["Si", 0.1323, 0.3984, 0.8545], ["Si", 0.0371, 0.862, 0.8439], ["O", 0.2229, 0.5521, 0.8416], ["Hf", 0.4165, 0.8431, 0.7648], ["O", 0.7032, 0.3261, 0.9617], ["Si", 0.0682, 0.4034, 0.7558], ["O", 0.8046, 0.3059, 0.8664], ["O", 0.918, 0.9347, 0.9201], ["Hf", 0.4706, 0.024, 0.8857], ["O", 0.291, 0.0608, 0.7202], ["Hf", 0.6358, 0.169, 0.6558], ["O", 0.7872, 0.0886, 0.7413], ["O", 0.7857, 0.4544, 0.717], ["Si", 0.8441, 0.3039, 0.8335], ["Si", 0.9926, 0.3281, 0.6457], ["O", 0.5124, 0.6523, 0.8503], ["Hf", 0.9705, 0.0475, 0.7665], ["Si", 0.4675, 0.2536, 0.8386], ["Si", 0.1671, 0.1675, 0.8299], ["O", 0.8726, 0.0423, 0.6731], ["Si", 0.003, 0.7402, 0.6503], ["O", 0.5545, 0.2139, 0.8163], ["O", 0.4971, 0.5069, 0.6331], ["O", 0.7994, 0.8973, 0.7824], ["O", 0.1405, 0.8183, 0.6318], ["O", 0.9634, 0.0165, 0.723], ["O", 0.4364, 0.565, 0.901], ["O", 0.3558, 0.6745, 0.6331], ["O", 0.1813, 0.4643, 0.7809], ["O", 0.6674, 0.7545, 0.6855], ["O", 0.0065, 0.0099, 0.631], ["Hf", 0.0976, 0.9654, 0.7084], ["O", 0.6533, 0.11, 0.9026], ["O", 0.7094, 0.1147, 0.6946], ["O", 0.1935, 0.8445, 0.9612], ["O", 0.7176, 0.8545, 0.9611], ["O", 0.3524, 0.724, 0.8018], ["O", 0.6808, 0.6587, 0.8114], ["O", 0.0814, 0.0295, 0.8505], ["O", 0.9922, 0.6114, 0.6677], ["O", 0.0424, 0.4709, 0.6294], ["O", 0.5157, 0.3061, 0.7315], ["O", 0.472, 0.9917, 0.9619], ["Si", 0.0739, 0.7794, 0.7573], ["O", 0.1131, 0.2802, 0.6365], ["Si", 0.8439, 0.335, 0.9515], ["O", 0.9284, 0.7948, 0.8698], ["Si", 0.3388, 0.5799, 0.7886], ["O", 0.9937, 0.0087, 0.9658], ["O", 0.4206, 0.6528, 0.7583], ["O", 0.4119, 0.5058, 0.8043], ["O", 0.9822, 0.4851, 0.96], ["O", 0.7143, 0.4382, 0.77], ["Si", 0.7994, 0.8224, 0.8122], ["Hf", 0.0261, 0.1555, 0.9339], ["Hf", 0.5422, 0.6728, 0.7208], ["O", 0.3238, 0.1242, 0.9613], ["O", 0.9202, 0.3809, 0.768], ["O", 0.2352, 0.8256, 0.7619], ["O", 0.1637, 0.6874, 0.8849], ["O", 0.4358, 0.8014, 0.8805], ["O", 0.4599, 0.4772, 0.9612], ["Si", 0.4566, 0.1561, 0.7164], ["O", 0.0823, 0.1421, 0.8004], ["O", 0.5414, 0.9965, 0.7878], ["Si", 0.6423, 0.0379, 0.7247], ["O", 0.8494, 0.4349, 0.8164], ["Si", 0.8103, 0.2209, 0.8937], ["Si", 0.3313, 0.988, 0.9498], ["Si", 0.5712, 0.0766, 0.8174], ["O", 0.9736, 0.6407, 0.7756], ["O", 0.5032, 0.1689, 0.6841], ["O", 0.5241, 0.0139, 0.6323], ["O", 0.2013, 0.3017, 0.8493]]}, "definitions": "The barrier for holes is the channel's valence edge less the insulator's, and that for electrons is the insulator's conduction edge less the channel's. By our own rule, the glass's valence edge passes over one filled level for every 20 anions, which in oxides usually puts it 0.2 to 0.7 eV under the highest, and with nitrogen can put it further. Its conduction edge passes over up to as many empty levels that are spread over fewer than ten atoms.", "run_times": ["r²SCAN and HSE06 on the channel's crystal (4 atoms): 11 s on 16 vCPUs (Intel Xeon).", "melt, quench and vibrations of the glass with PET-MAD, 6 runs (105 atoms): 2,410 to 2,754 s each on 4 vCPUs (AMD EPYC).", "r²SCAN relaxation of the glass in the DFT code, 6 runs (105 atoms): 123 to 707 s each on 16 vCPUs (AMD EPYC, Intel Xeon).", "levels of the glass in the DFT code, once with HSE06 and twice with dielectric-dependent PBE0, 6 runs (105 atoms): 325 to 522 s each on 16 vCPUs (AMD EPYC).", "melt and quench of the insulator on the channel with PET-MAD, 10 runs (291 atoms): 1,073 to 6,388 s each on 16 vCPUs (AMD EPYC, Intel Xeon).", "r²SCAN relaxation of the stack in the DFT code, 10 runs (381 atoms): 471 to 1,426 s each on 16 vCPUs (AMD EPYC, Intel Xeon)."]}